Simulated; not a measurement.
{"film": "amorphous TiSi₂O₆", "gas": "H₂O", "method": "Plane-wave PAW DFT in VASP 6.6.1, at Γ, in fixed periodic cells with one neutral molecule or atom of the gas. The learned potential PET-MAD-S 1.6, with D3, proposed the sites and paths, and chose the optimiser's steps. Any structure here was then relaxed on r²SCAN+rVV10's own forces, with a cutoff of 400 eV and VASP's standard PAW datasets for most non-metals. Those settings also gave the vibrations, and leave multiple bonds such as N₂'s about 1% too long. Energies are single points at those structures, with more accurate datasets and a cutoff of 600 eV, in r²SCAN+rVV10, rev-vdW-DF2, PBE0-D3(BJ) and r²SCAN. The last lacks long-range dispersion, and any of them may prefer another site or path than the first's. Spin is assumed to be absent. Energies have no zero-point or thermal term, unless they say so.", "cells": "The film is modelled by 5 periodic cells, with no surface, which were chosen from 8 for a low energy and a wide gap. They were quenched from the melt, with springs to keep hot anions from pairing: 3 by the learned potential NEP89, under 1 GPa, at a median of about 10 K/ps and 2 by the learned potential PET-MAD-S 1.6 at a median of about 300 K/ps. The learned potential PET-MAD-S 1.6 then annealed each briefly and kept whichever of 210 or more local disturbances lowered it, and r²SCAN+rVV10 relaxed it to zero stress. This case tried 5 of them, with their atoms relaxed again in VASP.", "check_against_measurements": "This case has no verdict of its own. r²SCAN+rVV10's medians, with zero-point energy, were compared with measurements by marks that were set beforehand. For He, Ne, H₂, O₂, Ar and N₂ in plain, melt-quenched amorphous SiO₂ they're 0.07 eV from silica glass's heats of solution on average, and five bind too strongly. That passes the mark of 0.1 eV, but is 64% of their mean size, so it shows little more than that they're small. SiO₂ of ordinary density that was built by bond switching does the same.", "known_errors": "These are in r²SCAN+rVV10, with percentages of the values' mean size. A case's cells scatter by 0.12 eV (33%) on average, as a standard deviation, so a median of five is itself rough. In cells of 22 films, nearly all of light elements, eight k-points, relaxing at the final settings, or single points in a second code (our DFT code) each moved the value by at most 0.006 eV (under 2%) on average, as did eight copies of the cell with one molecule, in the learned potential. A harder search from another seed found a site more than 0.05 eV lower in 1 of 30 cells, by 0.38 eV (57% of that one).", "film_alone": {"atoms_in_a_cell": {"O": 72, "Si": 24, "Ti": 12}, "density_g_per_cm3": 2.49, "median_gap_at_Γ_eV": {"r²SCAN+rVV10": 3.71, "rev-vdW-DF2": 3.31, "PBE0-D3(BJ)": 5.78, "r²SCAN": 3.71}}, "definitions": "A cell's energy of solution is that of moving one molecule or atom from the vacuum to the lowest site found in that cell, and is negative where it binds. The gas has to stay whole, with no new covalent bond, though it may bind to a metal's ion, and H₂O, NH₃, HF and H₂ to any cation. The potential relaxed it from dozens of starts in each cell, and r²SCAN+rVV10 from the lowest few of those. A real film also has rare sites that cells so small lack, which could hold the first of a gas more tightly. The gas's vibrations are harmonic, with the film held. One whose force constant is negative or under 0.05 eV/Å² is listed as soft, and is raised to that wherever it's used. The film's strain energy is that of its atoms as they stand, with the gas taken away, minus the relaxed film's. Two of the film's atoms count as bonded up to 0.33 Å beyond their covalent radii's sum, but not a metal to a metal, Si or Ge, nor two cations that only share an edge. A bond is listed as broken or made only if their distance also changes by more than 0.5 Å.", "cells_with_a_value": 5, "free_gas_in_r²SCAN+rVV10": {"bonds_Å": [0.964, 0.965], "wavenumbers_per_cm": [1610, 3790, 3910]}, "median_energy_of_solution_eV": {"r²SCAN+rVV10": -1.13, "rev-vdW-DF2": -0.95, "PBE0-D3(BJ)": -1.03, "r²SCAN": -0.9}, "methods_with_dispersion_agree": {"on_the_sign": true, "spread_eV": 0.18, "as_a_percent_of_r²SCAN+rVV10's": 16}, "r²SCAN+rVV10's_median_with_the_gas's_zero-point_energy_eV": -1.0, "by_cell": {"cell 1": {"energy_above_the_free_gas_eV": {"r²SCAN+rVV10": -0.91, "rev-vdW-DF2": -0.83, "PBE0-D3(BJ)": -0.65, "r²SCAN": -0.66}, "r²SCAN+rVV10": {"zero-point_energy_above_the_free_gas's_eV": 0.1, "gas's_wavenumbers_per_cm": [120, 170, 270, 390, 440, 520, 1570, 3680, 3790], "gas's_bonds_Å": [0.97, 0.972], "nearest_contacts_Å": "O···Ti 2.24, H···O 2.35, H···O 2.53, O···O 2.63, H···O 2.85, H···O 2.88", "gas's_Bader_charge": 0.04, "from_its_centre_to_the_untouched_film's_nearest_atom_Å": 2.14, "film's_largest_move_Å": "O 0.61", "film's_strain_energy_eV": 0.51, "film's_bonds_changed": {"made": {"Ti–O": 1}}, "gas's_atoms_from_its_centre_Å": "O 0.01 0.06 -0.01; H 0.06 -0.60 -0.72; H -0.21 -0.39 0.82", "film's_atoms_within_4_Å_of_that_centre": "Ti 0.73 2.19 -0.07; O 0.36 1.84 1.87; O 0.99 1.76 -1.76; O -1.42 2.56 -0.11; O -0.50 -2.70 -1.60; O 2.54 1.84 0.72; O 1.61 -2.96 0.17; O -1.37 1.53 -2.74; O 3.16 -0.33 -1.32; Ti 1.87 1.48 2.64; Ti -2.57 1.92 -1.55; O -1.89 -2.52 1.70; O 0.84 -0.32 -3.47; O 2.04 -0.26 3.03; Ti 2.40 0.43 -2.80; O 0.32 -2.17 3.04; O -3.59 0.46 -1.30"}}, "cell 2": {"energy_above_the_free_gas_eV": {"r²SCAN+rVV10": -1.11, "rev-vdW-DF2": -0.95, "PBE0-D3(BJ)": -0.85, "r²SCAN": -0.87}, "r²SCAN+rVV10": {"zero-point_energy_above_the_free_gas's_eV": 0.12, "gas's_wavenumbers_per_cm": [150, 210, 360, 420, 480, 610, 1580, 3650, 3730], "gas's_bonds_Å": [0.973, 0.974], "nearest_contacts_Å": "H···O 2.10, O···Ti 2.14, H···O 2.21, H···O 2.37, H···O 2.49, O···O 2.58", "gas's_Bader_charge": 0.05, "from_its_centre_to_the_untouched_film's_nearest_atom_Å": 2.46, "film's_largest_move_Å": "O 0.83", "film's_strain_energy_eV": 0.45, "film's_bonds_changed": {"made": {"Ti–O": 1}}, "gas's_atoms_from_its_centre_Å": "O -0.04 -0.01 -0.05; H 0.41 0.82 0.17; H 0.30 -0.70 0.55", "film's_atoms_within_4_Å_of_that_centre": "Ti -0.66 -0.54 -2.03; O 0.05 -2.16 -1.45; O -0.20 1.22 -2.31; O -0.18 -1.21 2.53; O 2.23 1.13 1.38; O -1.77 0.96 2.31; O -0.49 2.86 0.99; O 2.90 -1.11 -0.04; Si -1.71 -0.61 2.58; O -2.55 -1.34 1.41; O -2.48 -0.84 -1.97; Si 3.42 0.09 0.91; Si -0.99 2.36 2.46; O -2.57 2.67 -0.55; Si -1.29 3.61 -0.22; O 2.41 2.83 -1.08; Si -0.13 2.72 -2.84; O -0.61 -1.01 -3.77; O 0.34 2.12 3.33"}}, "cell 3": {"energy_above_the_free_gas_eV": {"r²SCAN+rVV10": -1.43, "rev-vdW-DF2": -1.25, "PBE0-D3(BJ)": -1.31, "r²SCAN": -1.21}, "r²SCAN+rVV10": {"zero-point_energy_above_the_free_gas's_eV": 0.13, "gas's_wavenumbers_per_cm": [190, 260, 410, 570, 790, 880, 1620, 3160, 3530], "gas's_bonds_Å": [0.98, 0.996], "nearest_contacts_Å": "H···O 1.63, H···O 1.95, O···Ti 2.09, H···O 2.49, H···Si 2.62, H···O 2.64", "gas's_Bader_charge": 0.05, "from_its_centre_to_the_untouched_film's_nearest_atom_Å": 2.28, "film's_largest_move_Å": "O 0.33", "film's_strain_energy_eV": 0.46, "film's_bonds_changed": {"broken": {"Ti–O": 1}}, "gas's_atoms_from_its_centre_Å": "O -0.05 -0.02 0.03; H 0.51 -0.49 -0.64; H 0.35 0.86 0.17", "film's_atoms_within_4_Å_of_that_centre": "Ti -2.06 -0.05 -0.53; O 1.42 -1.10 -1.85; O 0.38 1.14 -2.52; O -2.48 -0.61 1.14; O -1.72 -1.28 -1.81; O -2.00 1.70 -1.02; O 1.14 2.61 0.48; O -0.68 0.10 2.95; Si -1.85 -0.97 2.58; Si 1.52 0.11 -2.98; O 1.61 1.33 2.68; Si 2.32 2.28 1.59; Si 2.74 -2.02 -1.48; Ti -0.89 2.47 -2.62; Si 0.24 1.31 3.52; Si 0.12 3.84 0.09; O 2.34 -3.06 -0.30; O 3.49 1.42 0.90; O -0.25 -3.84 0.74; O -1.45 -2.56 2.66"}}, "cell 4": {"energy_above_the_free_gas_eV": {"r²SCAN+rVV10": -1.13, "rev-vdW-DF2": -0.92, "PBE0-D3(BJ)": -1.03, "r²SCAN": -0.9}, "r²SCAN+rVV10": {"zero-point_energy_above_the_free_gas's_eV": 0.13, "gas's_wavenumbers_per_cm": [200, 310, 440, 600, 730, 770, 1610, 3290, 3500], "gas's_bonds_Å": [0.979, 0.987], "nearest_contacts_Å": "H···O 1.58, H···O 1.76, O···Ti 2.08, H···O 2.51, H···Si 2.58, O···O 2.58", "gas's_Bader_charge": 0.03, "from_its_centre_to_the_untouched_film's_nearest_atom_Å": 2.32, "film's_largest_move_Å": "Ti 0.18", "film's_strain_energy_eV": 0.45, "film's_bonds_changed": "none", "gas's_atoms_from_its_centre_Å": "O 0.02 -0.02 0.06; H -0.93 -0.03 -0.17; H 0.54 0.28 -0.73", "film's_atoms_within_4_Å_of_that_centre": "Ti 0.96 -0.71 1.78; O 1.62 0.78 -1.76; O -0.95 -0.19 2.45; O -2.50 -0.28 -0.91; O 2.01 -1.76 0.69; O -0.26 -2.42 1.39; O 0.54 2.79 -0.60; O -0.95 2.33 1.51; O 1.68 0.86 2.38; O -1.06 -2.11 -2.09; Si 1.05 -3.10 0.68; Si 1.80 2.39 -1.50; Si -1.19 1.40 2.82; O 1.47 -1.74 -2.55; Si 2.44 -0.47 -2.41; Si 0.02 3.42 0.79; Si -2.58 -1.62 -1.87; Si 0.36 -2.85 -2.20; Ti -1.79 -2.03 2.57; O 0.74 -3.60 -0.83; Si -3.81 0.51 -0.29; O 1.38 -1.61 3.37"}}, "cell 5": {"energy_above_the_free_gas_eV": {"r²SCAN+rVV10": -1.58, "rev-vdW-DF2": -1.38, "PBE0-D3(BJ)": -1.48, "r²SCAN": -1.41}, "r²SCAN+rVV10": {"zero-point_energy_above_the_free_gas's_eV": 0.12, "gas's_wavenumbers_per_cm": [140, 280, 440, 580, 730, 860, 1640, 3040, 3500], "gas's_bonds_Å": [0.981, 1.002], "nearest_contacts_Å": "H···O 1.61, H···O 1.96, O···Ti 2.03, H···O 2.58, H···O 2.67, H···Si 2.71", "gas's_Bader_charge": 0.07, "from_its_centre_to_the_untouched_film's_nearest_atom_Å": 2.09, "film's_largest_move_Å": "O 0.91", "film's_strain_energy_eV": 0.81, "film's_bonds_changed": {"broken": {"Ti–O": 1}, "made": {"Ti–O": 2}}, "gas's_atoms_from_its_centre_Å": "O -0.03 0.03 0.05; H -0.06 -0.96 -0.09; H 0.45 0.47 -0.69", "film's_atoms_within_4_Å_of_that_centre": "Ti -0.76 1.00 1.68; O -0.03 -2.57 -0.10; O 0.59 2.40 1.02; O 0.86 1.64 -2.20; O -1.71 1.67 -1.68; O -2.11 -0.16 2.06; O 0.34 0.71 3.07; O 0.08 -2.03 2.49; Si -0.51 2.60 -2.19; Si -0.22 -3.21 1.41; O -1.70 2.55 1.85; Si 0.24 -3.41 -1.50; Si 1.99 3.23 1.06; Ti 0.53 -0.92 3.82; O -3.87 0.68 -0.62"}}}, "run_times": ["r²SCAN+rVV10 relaxation and vibrations of the free gas, in VASP (3 atoms): 507 s on 16 vCPUs (Intel Xeon).", "single points in r²SCAN+rVV10, then rev-vdW-DF2, then r²SCAN, then PBE0-D3(BJ), in VASP, 16 runs (3 to 111 atoms): 158 to 5,155 s each on 16 vCPUs (AMD EPYC, Intel Xeon).", "r²SCAN+rVV10 relaxation of the film alone, in VASP, 14 runs (108 atoms): 319 to 6,610 s each on 16 vCPUs (AMD EPYC, Intel Xeon).", "the search for sites and paths with the learned potential PET-MAD-S 1.6, 5 runs (111 atoms): 7,592 to 10,733 s each on 16 vCPUs (AMD EPYC).", "r²SCAN+rVV10 relaxation of the gas at a site, in VASP, 16 runs (111 atoms): 297 to 970 s each on 16 vCPUs (AMD EPYC, Intel Xeon).", "r²SCAN+rVV10 search for the saddle at a top, in VASP, 49 runs (111 atoms): 427 to 3,477 s each on 16 vCPUs (AMD EPYC, Intel Xeon).", "r²SCAN+rVV10 relaxations from both sides of the highest top, in VASP, 5 runs (111 atoms): 1,551 to 3,440 s each on 16 vCPUs (AMD EPYC, Intel Xeon).", "single points in r²SCAN+rVV10, in VASP, 10 runs (108 atoms): 403 to 551 s each on 16 vCPUs (AMD EPYC, Intel Xeon).", "r²SCAN+rVV10 vibrations of the gas in the held film, in VASP, 10 runs (111 atoms): 1,446 to 4,157 s each on 16 vCPUs (AMD EPYC, Intel Xeon)."]}